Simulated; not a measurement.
{"formula": "Sr4GeTe5", "space_group": "I4", "property": "refractive index and optical absorption", "method": {"name": "r²SCAN+rVV10 by independent particles, moved to HSE06's gap, without excitons, local fields, phonons or spin–orbit coupling", "program": "dft", "known_error": "In our tests on 54 crystals with direct gaps over 1.2 eV, it missed the refractive index measured below the gap by 3% on average, while Abbe numbers were about a quarter too high, and absorption near the edge was often only half the measured."}, "notes": ["If p, d or f levels of Te form a band edge, spin–orbit coupling mixes them, which can brighten a weak or forbidden transition, though not one that parity forbids.", "The onsets share the error of HSE06's gap. In our tests on 150 semiconductors to which it gave 1 to 4 eV, HSE06 missed the measured gap by 0.3 eV on average, and was up to about 1 eV too narrow in ionic ones.", "Coordinates of k are in the reciprocal axes of the conventional cell.", "The remaining notes are on the crystal's structure and ground state.", "The gap in r²SCAN+rVV10 is typically 20 to 30% too narrow, by our tests.", "With spin–orbit coupling a gap in r²SCAN+rVV10 is usually too narrow, so it needn't be nearer the real one than the gap without."], "caution": "Some of these results are doubtful; see the notes after them.", "structure": {"cell": {"a": 10.361, "c": 6.616}, "sites": [["Sr", "8c", 0.0971, 0.301, 0], ["Ge", "2a", 0, 0, 0.4568], ["Te", "2a", 0, 0, 0.0395], ["Te", "8c", 0.0957, 0.2864, 0.4991]], "relaxed_in": "r²SCAN+rVV10", "starting_structure": "a calculated one from the Alexandria database"}, "values": {"refractive_index_at_long_wavelengths": 2.62, "electronic_permittivity": 6.85, "refractive_index_at_589_nm": 2.92, "refractive_index_at_589_nm_by_polarisation": {"across c": 2.97, "along c": 2.82}, "birefringence_at_long_wavelengths": 0.101, "birefringence_at_589_nm": 0.145, "abbe_number": null, "onset_of_direct_absorption_at_1_per_μm_eV": 2.91, "onset_above_band_gap_eV": 0.4, "onset_of_direct_absorption_at_10_per_μm_eV": 2.97, "direct_absorption_at_589_nm_per_μm": 0, "efficiency_of_an_ideal_solar_cell_0.5_μm_thick_by_direct_absorption_percent": 5.1}, "ground_state": {"method": "r²SCAN+rVV10", "program": "dft", "energy_above_hull_meV_per_atom": 57, "magnetic_order": "none"}, "notes_on_the_results": {"notes": ["Every transition is moved up by 0.35 eV, which makes the least direct gap 2.75 eV, as in HSE06. The band gap in HSE06 is 2.52 eV, and without phonons nothing is absorbed between the two.", "The transition across r²SCAN+rVV10's least direct gap, at the zone-boundary point k = (0.5, 0.5, 0), is weak: its Kane energy 2|p|²/m is 0.01 eV, as a mean over polarisations (0.02 across c and 0.00 along c). The first transition at that point whose mean Kane energy is 1 eV or more lies 0.62 eV higher.", "The polarisations' onsets lie close together: their spread, from where one reaches 1 per μm to where all do, is 0.06 eV.", "Up to 10 eV, the mean ε₂, smoothed, has peaks of 15 at 3.9 eV and 7.3 at 6.5 eV.", "The mean index rises by 0.3163 from 656 to 486 nm, for an Abbe number of 6.1, which doesn't count, since with phonons the crystal would absorb some of that light across its indirect gap.", "Sunlight (AM1.5G) offers 6.0 mA/cm² above the band gap of 2.52 eV, of which a film 500 nm thick on a mirror, with no reflection at its front, absorbs 2.5 by direct transitions. With only the radiative loss of a perfect absorber with that gap, a film's efficiency would be 5.1%.", "Spin–orbit coupling, which is left out, narrows the least direct gap by 0.10 eV, and may move the onsets by as much."]}, "run_times": {"this_property": ["HSE06 single point with band energies (10 atoms, 45 k-points, bands at 6 k-points): 60 s on 16 vCPUs (AMD EPYC).", "r²SCAN+rVV10 single point with independent-particle optics, 2 runs (10 atoms, 45 k-points): 54 s (1 k-point for the optics, 41 empty bands) and 6.2 min (81 empty bands) on 4 vCPUs (AMD EPYC).", "Together these used 44 vCPU-minutes."]}}